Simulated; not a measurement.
{"formula": "Cu2CdSiSe2S2", "space_group": "C2", "property": "point defect", "of": {"defect": "In on Cd's site"}, "method": {"name": "DD-RSH-CAM supercell at one k-point, with the atoms held where r²SCAN left them after a search in PBEsol, and corrected for its size", "program": "VASP 6.6.1, with our DFT code for the band gap and the permittivities, and pydefect 0.10.1 for the correction", "known_error": "Seventeen donors' levels were 0.19 eV from measured ones on average, but the six deeper than 0.1 eV were 0.4 off and the worst 1.7."}, "notes": ["Charges from +1 to −1 were calculated, in a supercell of 48 atoms whose images lie 10.3 Å apart. There, at one mean-value k-point, away from Γ, VASP relaxed eleven defect structures with PBEsol, and then, with r²SCAN, the best at each charge that the defect held. A relaxation stops, often at its first step in the second functional, once it is predicted to gain under 4 meV more in the first or 8 meV in the second, and that gain is counted. One that runs out of steps may have up to 50 meV left. The size correction (after Kumagai and Oba) uses a static permittivity of 9.6 to 10.7 by axis.", "Only the nearest neighbours are listed, so longer bonds may be left out.", "The remaining notes are on the crystal's structure and ground state.", "r²SCAN puts Cu's and Ag's filled d levels too high, so such a compound's gap is typically 0.6 to 1.1 eV too narrow, and can close."], "caution": "Some of these results are doubtful; see the notes after them.", "values": {"host_band_gap_eV": 2.41, "stable_charges": [1, 0, -1], "transition_levels": [{"charges": "+1/0", "above_valence_band_eV": 2.09, "below_conduction_band_eV": 0.32}, {"charges": "0/-1", "above_valence_band_eV": 2.16, "below_conduction_band_eV": 0.25}]}, "structure": {"cell": {"a": 11.878, "b": 5.59, "c": 5.598, "beta": 117.18}, "sites": [["Cu", "4c", 0.2504, 0, 0.2791], ["Cd", "2a", 0, 0.4972, 0], ["Si", "2b", 0, 0.018, 0.5], ["Se", "4c", 0.1342, 0.7866, 0.8546], ["S", "4c", 0.1269, 0.2277, 0.4059]], "relaxed_in": "r²SCAN", "starting_structure": "a calculated one from the Open Quantum Materials Database"}, "ground_state": {"method": "r²SCAN", "program": "our DFT code", "energy_above_hull_meV_per_atom": 12, "magnetic_order": "none"}, "notes_on_the_results": {"notes": ["VASP then ran DD-RSH-CAM on four of the defect's structures and on the perfect cell, with the atoms held. Those are the states that were stable in r²SCAN or might become so, and the hybrid hasn't tested any other charge. The valence-band top is the perfect cell's highest level, moved by r²SCAN's step from its k-point to the true top, and the gap of 2.4 eV is DD-RSH-CAM's by our DFT code. DD-RSH-CAM's share of exact exchange falls from 100% at short range to 13% at long range, which is the inverse of the crystal's electronic permittivity, and is half way between at 0.4 Å. In our tests DD-RSH-CAM gives Cu₂O its measured gap, but makes those of CuCl, CuBr and CuI 0.5 to 0.8 eV too wide.", "As the Fermi level rises through the gap, the defect's charge goes from +1 to 0, then −1. (+1/0) lies 2.09 eV above the valence-band top and 0.32 eV below the conduction-band bottom. (0/−1) lies 2.16 eV above the valence-band top and 0.25 eV below the conduction-band bottom.", "Counting from the valence-band top, the study from r²SCAN's energies, in HSE06's gap of 1.9 eV, has (+1/0) at 1.47 eV; (0/−1) unsettled at 1.85 eV. That puts (+1/0) 0.40 eV below HSE06's conduction-band bottom. That study's energy at a charge of 0 isn't plain r²SCAN's, whose self-interaction tends to spread a carrier. The trapped electron's energy is taken from its orbital, as calculated in the same structure without that carrier. Not all of that study's levels are settled.", "At a charge of +1, it has 2 S at 2.52 Å and 2 Se at 2.60 Å, where Cd had 2 S at 2.56 Å and 2 Se at 2.65 Å. At a charge of 0, with one unpaired electron and 41% of the atoms' spin on one In, it has 2 S at 2.70 Å and 2 Se at 2.77 Å, where Cd had 2 S at 2.56 Å and 2 Se at 2.65 Å. At a charge of −1, it has 2 S at 2.82 to 2.88 Å and 2 Se at 2.90 to 2.99 Å, where Cd had 2 S at 2.56 Å and 2 Se at 2.65 Å, and lies 0.5 Å off the site.", "With self-interaction taken out, the study in r²SCAN traps an electron 0.40 eV from the conduction-band bottom, at a charge of 0. Methods can differ by half an eV or more on such a carrier, even on one structure.", "The charge 0 is stable by only 0.04 eV, which is within this method's error, so it may not be stable at all."]}, "run_times": {"this_property": ["Our DFT code, r²SCAN DFPT permittivity and Born charges with their ground state (8 atoms, 128 k-points, 726-point k-mesh for the density and further k-points of its own for the field's response): 2.1 min on 16 vCPUs (AMD EPYC).", "Our DFT code, RPA@r²SCAN dielectric matrix at one q-point with its ground state (8 atoms, 4 k-points, 690 empty bands, 150 eV screening cutoff): 13 s on 16 vCPUs (AMD EPYC).", "Our DFT code, DD-RSH-CAM single point (8 atoms, 5×5×5 k-mesh): 2.2 min on 16 vCPUs (AMD EPYC).", "Our DFT code, DD-RSH-CAM's screened stand-in single point with band energies (8 atoms, 5×5×5 k-mesh, bands at 2 k-points): 2.9 min on 16 vCPUs (AMD EPYC).", "Our DFT code, r²SCAN single point (8 atoms, 60 k-points): 9 s on 4 vCPUs (Intel Xeon 6975P-C).", "Our DFT code, HSE06 single point with band energies (8 atoms, 5×5×5 k-mesh, bands at 2 k-points): 2.1 min on 16 vCPUs (AMD EPYC).", "Our DFT code, r²SCAN single point with band energies (8 atoms, 128 k-points, bands at 4 k-points): 16 s on 4 vCPUs (AMD EPYC).", "Our DFT code, r²SCAN DFPT Γ-point phonons, permittivity and Born charges with their ground state (8 atoms, 128 k-points, 363-point k-mesh for the density and further k-points of its own for the field's response): 6.0 min on 4 vCPUs (Intel Xeon 6975P-C).", "pydefect, finite-size charge corrections, 16 runs: 2 to 4 s each on 4 vCPUs, summing to 47 s.", "Its runs, timed or not, include those on the perfect crystal, and the semilocal search for the defect's structures."]}}